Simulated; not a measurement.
{"material": "amorphous SiO₂/largely crystalline HfO₂ with an oxide layer of 75% Ta and 25% B", "family": "dipole layers between amorphous silica and largely crystalline hafnia", "design": {"dopant": "Ta", "codopant": "B", "share": 25}, "added_cations_1e14_per_cm2": {"B": 1.81, "Ta": 5.44}, "method": "Learned potentials made this structure. NEP89 quenched the two films, and PET-MAD relaxed them, and then, with every mass set to 25 u, melted the middle of the stack at 5000 K, held it at 3200 K for 4.5 ps, cooled it to 1400 K in 9 ps and then to 100 K, and relaxed it. r²SCAN at 500 eV (PAW, Γ point, dipole correction) then relaxed it for up to 12 steps, towards 0.12 eV/Å. Atoms tagged 0 stayed where the potentials put them, and those tagged 2 moved as one body. The undoped stacks' and crystalline oxides' values were calculated beforehand in the DFT code, with the same PAW files. A threshold shift is the vacuum step of a blank, which is the same stack with a layer of HfO₂, less this stack's.", "check_against_measurements": "This method missed its check: for six elements, differences between mean shifts were 0.32 V off, where 0.25 was allowed and predicting no change gives 0.44. That supports a large change's direction, and not its size. The other quantities are unchecked.", "limits": "There is no silicon channel, gate metal or fixed charge, and the layer was put at the interface by hand. The potentials have no explicit long-range electrostatics. PET-MAD's energies favour large dipoles more than r²SCAN's do, so it probably exaggerates differences between layers. The slab's free faces can set its gap. The melt's height is fixed by an assumed volume for each oxide, which the added thickness mostly repeats.", "note": "This is one small glass. Its step scatters from glass to glass by 0.6 to 1.2 V, depending on the layer, so only the mean of many is a prediction. A state's shares are as the DFT code divides it among the atoms, and another division would give other shares.", "zero_of_the_shifts": "The blank only adds HfO₂ to HfO₂, which should shift nothing, yet its vacuum step lies 0.26 ± 0.05 V from that of the stack with no layer, for an unknown cause. So the zero of these shifts is unsure by about that much, and those from the blank were mostly more negative than the measured ones. This layer's mean shift is negative from the blank and positive from the stack with no layer, so the calculation doesn't show which way it moves a threshold.", "threshold_shift_of_all_cells_V": {"mean": -0.189, "standard_error": 0.071, "cells": 127, "mean_from_the_stack_with_no_layer": 0.075}, "r2SCAN": {"vacuum_step_hafnia_less_silica_eV": -1.626, "slab_gap_eV": 3.321, "highest_filled_state_shares": {"Si": 0.0, "O": 0.95, "Hf": 0.04, "Ta": 0.0, "B": 0.0}, "lowest_empty_state_shares": {"Si": 0.0, "O": 0.34, "Hf": 0.03, "Ta": 0.61, "B": 0.01}, "threshold_shift_V": -0.456, "largest_force_left_eV_per_angstrom": 0.909, "dopants": {"B": {"effective_coordination_number": 3.31, "oxygen_bond_angstrom": 1.415, "share_of_its_oxygens_on_Si": 0.14, "share_of_its_oxygens_on_Hf": 0.57}, "Ta": {"effective_coordination_number": 5.21, "oxygen_bond_angstrom": 1.945, "share_of_its_oxygens_on_Si": 0.33, "share_of_its_oxygens_on_Hf": 0.52}}, "Si_O_Si_bridges": 42, "oxygens_on_one_Si": 12, "O_O_bonds": 0}, "structure_from_the_learned_potentials": {"cell_angstrom": [10.5, 10.5, 29.0], "elements": "Si Si Si O O Si O Si O O O O O Si O Si O Si O O O Si O O Si O O O O O Si Si Si O Si Si O Si O O O O Si O Si O O O O O Si Si O O O Si Si O O O Si O O Si O O O O O O O O Hf O O O Hf O O O O O O O O O O O Hf Hf O O O O Hf O Hf Hf Hf Hf Hf O O O O Hf O Hf O Hf Hf O O O O Hf O O Hf O Hf Hf Hf O O Hf Hf O Hf Hf O O O O Hf O O O O O O O O O O O O Ta O O Ta Ta O O Ta O O O O O O B O Ta O O B O Ta O", "tags": "10000010011110101010001000001111110011000001101000111111111011110110100012221221221222211111122111212121121212221121112221122111221221211122122111111111111111111111111111", "positions_angstrom": [[4.6, 6.54, 11.753], [4.351, 6.326, 8.691], [2.448, 8.462, 7.842], [2.838, 4.144, 6.002], [7.627, 9.33, 5.144], [5.653, 1.527, 7.592], [5.348, 0.51, 8.813], [7.677, 0.293, 5.839], [6.146, 0.677, 6.272], [2.076, 4.562, 13.562], [0.099, 8.619, 12.792], [3.955, 6.281, 10.278], [4.093, 7.946, 12.351], [7.079, 5.138, 5.944], [8.414, 9.745, 12.037], [1.261, 4.443, 6.252], [2.084, 3.86, 10.244], [0.442, 7.311, 6.193], [5.858, 9.948, 11.913], [1.574, 8.473, 6.459], [0.241, 3.421, 5.451], [9.214, 2.897, 5.767], [7.854, 4.557, 11.955], [8.537, 1.519, 5.108], [8.112, 7.9, 5.774], [5.745, 7.101, 8.533], [7.882, 7.853, 7.395], [10.353, 6.924, 7.644], [10.031, 3.576, 9.941], [3.049, 0.348, 16.587], [0.188, 7.384, 9.205], [9.345, 8.468, 11.723], [7.683, 6.08, 11.368], [0.529, 5.993, 9.963], [7.291, 6.694, 8.384], [4.309, 4.074, 6.681], [5.318, 2.594, 17.915], [7.134, 10.458, 12.754], [3.362, 9.729, 8.19], [4.557, 2.524, 6.993], [8.149, 4.062, 5.383], [8.451, 0.153, 7.257], [8.473, 1.536, 8.125], [9.729, 8.308, 10.158], [3.876, 0.191, 9.364], [7.405, 5.312, 7.536], [1.466, 8.353, 9.112], [3.285, 7.091, 7.756], [7.002, 2.208, 8.195], [9.685, 7.836, 5.34], [4.318, 9.538, 12.173], [1.005, 3.717, 14.497], [7.997, 6.292, 9.779], [4.374, 5.423, 12.892], [9.59, 2.07, 12.044], [10.034, 2.051, 10.515], [2.389, 2.312, 10.627], [9.046, 1.187, 9.587], [1.018, 1.442, 10.532], [4.376, 4.826, 8.115], [3.594, 4.758, 14.14], [6.189, 6.592, 11.56], [3.097, 2.146, 12.06], [0.793, 4.475, 9.471], [0.984, 4.418, 7.872], [3.254, 1.676, 9.43], [3.618, 9.961, 10.772], [9.368, 2.627, 7.365], [7.89, 9.514, 16.724], [7.318, 6.586, 5.21], [1.026, 5.926, 5.614], [5.529, 4.662, 5.755], [9.054, 1.347, 18.565], [3.687, 6.496, 22.069], [6.174, 1.249, 23.829], [3.687, 9.995, 22.071], [6.314, 3.066, 19.673], [6.216, 6.496, 21.872], [0.969, 6.492, 21.893], [4.996, 4.581, 20.271], [6.173, 4.747, 23.826], [3.374, 1.242, 23.889], [4.898, 1.241, 20.128], [8.614, 8.243, 23.892], [0.928, 4.742, 23.849], [6.174, 8.252, 23.822], [8.943, 2.989, 22.077], [5.801, 1.085, 15.74], [6.117, 10.022, 19.753], [1.098, 10.258, 19.84], [4.415, 5.985, 18.065], [5.535, 10.186, 17.834], [6.735, 6.942, 17.916], [6.216, 10.002, 21.868], [2.225, 6.493, 23.472], [10.317, 10.173, 18.15], [0.897, 6.443, 19.705], [9.13, 4.699, 18.356], [10.061, 1.24, 22.372], [3.229, 1.644, 13.932], [7.466, 9.994, 23.457], [5.19, 8.213, 20.195], [0.97, 9.994, 21.891], [2.807, 9.754, 18.821], [3.749, 5.669, 15.538], [2.225, 2.991, 23.472], [10.279, 4.689, 20.317], [10.058, 4.74, 22.375], [7.438, 1.313, 19.74], [7.466, 6.493, 23.459], [2.225, 9.993, 23.473], [8.943, 9.991, 22.075], [10.175, 1.137, 20.286], [2.225, 1.488, 19.783], [6.218, 2.992, 21.869], [1.343, 3.348, 19.708], [1.682, 8.676, 15.421], [9.382, 6.624, 19.007], [7.466, 2.99, 23.458], [3.374, 8.243, 23.888], [4.805, 4.745, 22.353], [2.536, 5.068, 17.373], [5.843, 6.305, 19.651], [0.971, 2.987, 21.89], [3.689, 2.994, 22.073], [9.171, 8.434, 18.359], [3.681, 1.346, 18.301], [2.727, 3.163, 18.019], [4.804, 8.247, 22.351], [4.806, 1.245, 22.352], [7.867, 9.21, 19.507], [0.93, 8.244, 23.849], [8.612, 4.74, 23.89], [0.171, 8.407, 20.089], [10.059, 8.243, 22.374], [1.989, 7.398, 17.951], [7.395, 4.844, 19.568], [7.79, 3.046, 17.899], [0.93, 1.244, 23.849], [8.616, 1.239, 23.891], [8.966, 5.379, 16.467], [8.944, 6.492, 22.08], [3.372, 4.744, 23.887], [1.368, 4.332, 15.925], [9.588, 10.022, 15.106], [7.249, 1.569, 12.76], [10.065, 6.547, 14.592], [6.663, 2.663, 16.334], [6.377, 7.658, 15.394], [6.886, 9.894, 14.273], [6.075, 9.546, 16.0], [5.57, 6.326, 16.514], [8.653, 7.072, 12.175], [9.979, 3.814, 13.94], [2.75, 8.953, 17.048], [3.762, 10.259, 13.507], [9.706, 7.696, 16.464], [2.389, 5.074, 19.801], [1.428, 2.129, 14.451], [0.672, 5.189, 18.089], [10.252, 2.9, 18.429], [9.544, 6.415, 15.876], [4.408, 8.355, 16.481], [8.416, 3.134, 13.073], [6.148, 4.582, 16.267], [4.207, 3.282, 14.516], [8.685, 10.463, 16.017], [8.512, 1.236, 16.448], [0.03, 8.415, 14.667], [7.537, 3.163, 14.75]]}, "structure_after_r2SCAN": {"cell_angstrom": [10.5, 10.5, 29.0], "elements": "Si Si Si O O Si O Si O O O O O Si O Si O Si O O O Si O O Si O O O O O Si Si Si O Si Si O Si O O O O Si O Si O O O O O Si Si O O O Si Si O O O Si O O Si O O O O O O O O Hf O O O Hf O O O O O O O O O O O Hf Hf O O O O Hf O Hf Hf Hf Hf Hf O O O O Hf O Hf O Hf Hf O O O O Hf O O Hf O Hf Hf Hf O O Hf Hf O Hf Hf O O O O Hf O O O O O O O O O O O O Ta O O Ta Ta O O Ta O O O O O O B O Ta O O B O Ta O", "tags": "10000010011110101010001000001111110011000001101000111111111011110110100012221221221222211111122111212121121212221121112221122111221221211122122111111111111111111111111111", "positions_angstrom": [[4.409, 6.59, 11.716], [4.351, 6.326, 8.691], [2.448, 8.462, 7.842], [2.838, 4.144, 6.002], [7.627, 9.33, 5.144], [5.653, 1.527, 7.592], [5.285, 0.57, 8.846], [7.677, 0.293, 5.839], [6.146, 0.677, 6.272], [1.682, 4.627, 13.267], [-0.077, 8.903, 12.489], [3.86, 6.303, 10.228], [3.802, 7.968, 12.297], [7.079, 5.138, 5.944], [8.247, 10.026, 11.735], [1.261, 4.443, 6.252], [2.084, 3.896, 10.258], [0.442, 7.311, 6.193], [5.742, 9.807, 11.87], [1.574, 8.473, 6.459], [0.241, 3.421, 5.451], [9.214, 2.897, 5.767], [7.75, 4.796, 11.844], [8.537, 1.519, 5.108], [8.112, 7.9, 5.774], [5.745, 7.101, 8.533], [7.882, 7.853, 7.395], [10.353, 6.924, 7.644], [10.032, 3.606, 9.962], [2.516, 0.75, 16.127], [0.169, 7.412, 9.18], [9.168, 8.73, 11.473], [7.512, 6.316, 11.359], [0.492, 6.031, 9.958], [7.291, 6.694, 8.384], [4.309, 4.074, 6.681], [4.508, 3.034, 17.416], [6.959, 10.738, 12.425], [3.362, 9.729, 8.19], [4.557, 2.524, 6.993], [8.149, 4.062, 5.383], [8.451, 0.153, 7.257], [8.473, 1.536, 8.125], [9.613, 8.387, 9.967], [3.801, 0.232, 9.369], [7.405, 5.312, 7.536], [1.464, 8.36, 9.116], [3.285, 7.091, 7.756], [7.002, 2.208, 8.195], [9.685, 7.836, 5.34], [4.188, 9.532, 12.175], [0.648, 3.778, 14.257], [7.933, 6.384, 9.804], [4.093, 5.418, 12.766], [9.367, 2.134, 12.034], [9.988, 2.098, 10.569], [2.366, 2.352, 10.701], [9.106, 1.199, 9.561], [0.968, 1.527, 10.75], [4.376, 4.826, 8.115], [3.111, 4.96, 13.961], [6.006, 6.736, 11.609], [3.145, 2.157, 12.106], [0.79, 4.505, 9.479], [0.984, 4.418, 7.872], [3.114, 1.681, 9.437], [3.495, 10.063, 10.813], [9.368, 2.627, 7.365], [7.114, 9.817, 16.194], [7.318, 6.586, 5.21], [1.026, 5.926, 5.614], [5.529, 4.662, 5.755], [8.253, 1.727, 17.843], [2.858, 6.919, 21.556], [5.345, 1.673, 23.315], [2.858, 10.419, 21.558], [5.551, 3.483, 19.149], [5.387, 6.92, 21.358], [0.14, 6.915, 21.38], [4.259, 5.028, 19.762], [5.344, 5.171, 23.313], [2.545, 1.666, 23.376], [4.118, 1.665, 19.627], [7.784, 8.667, 23.379], [0.099, 5.166, 23.336], [5.345, 8.676, 23.308], [8.114, 3.412, 21.564], [4.951, 1.532, 15.157], [5.398, 10.429, 19.26], [0.178, 10.652, 19.333], [3.804, 6.43, 17.616], [4.908, 10.605, 17.296], [6.108, 7.47, 17.404], [5.386, 10.426, 21.354], [1.396, 6.917, 22.959], [9.48, 10.484, 17.656], [0.04, 6.849, 19.214], [8.384, 5.06, 17.754], [9.232, 1.664, 21.859], [3.02, 1.691, 14.038], [6.637, 10.418, 22.943], [4.402, 8.641, 19.67], [0.141, 10.418, 21.378], [2.016, 10.244, 18.403], [3.103, 6.079, 15.177], [1.396, 3.415, 22.959], [9.448, 5.081, 19.784], [9.229, 5.164, 21.861], [6.653, 1.723, 19.099], [6.637, 6.917, 22.946], [1.396, 10.417, 22.96], [8.114, 10.415, 21.562], [9.316, 1.563, 19.739], [1.363, 1.859, 19.37], [5.389, 3.416, 21.356], [0.496, 3.715, 19.249], [1.206, 9.114, 15.072], [8.592, 6.986, 18.436], [6.637, 3.414, 22.945], [2.544, 8.667, 23.375], [3.976, 5.169, 21.84], [1.893, 5.494, 17.08], [5.153, 6.745, 19.159], [0.142, 3.411, 21.377], [2.86, 3.418, 21.56], [8.239, 8.773, 17.757], [2.871, 1.78, 17.949], [2.019, 3.576, 17.767], [3.975, 8.67, 21.837], [3.977, 1.669, 21.839], [7.087, 9.53, 19.086], [0.1, 8.668, 23.336], [7.783, 5.164, 23.377], [-0.654, 8.774, 19.636], [9.23, 8.667, 21.861], [1.358, 7.78, 17.583], [6.632, 5.222, 18.968], [6.984, 3.448, 17.216], [0.101, 1.668, 23.336], [7.787, 1.663, 23.378], [8.311, 5.658, 15.858], [8.114, 6.916, 21.567], [2.543, 5.168, 23.374], [1.038, 4.457, 15.634], [9.132, 10.222, 14.731], [6.877, 1.836, 12.163], [9.939, 6.723, 14.333], [5.688, 3.292, 15.746], [5.546, 8.206, 14.762], [6.806, 10.582, 14.092], [5.277, 10.054, 15.49], [4.894, 6.919, 16.017], [8.411, 7.425, 12.094], [9.561, 3.858, 13.917], [2.109, 9.325, 16.737], [3.828, 10.239, 13.619], [8.992, 7.96, 15.938], [1.553, 5.483, 19.344], [1.152, 2.236, 14.185], [-0.066, 5.63, 17.53], [9.484, 3.279, 17.854], [9.072, 6.648, 15.404], [3.769, 8.727, 16.2], [8.085, 3.28, 12.858], [5.553, 5.198, 15.71], [3.764, 3.554, 14.602], [7.88, 10.711, 15.246], [7.876, 1.476, 15.831], [-0.407, 8.675, 14.337], [6.816, 3.422, 14.267]]}, "run_times": ["melt and quench of 2 cells with the learned potential PET-MAD, 64 runs (170 atoms): 2,229 to 7,857 s each on 4 vCPUs (AMD EPYC, Intel Xeon).", "r²SCAN relaxation, 128 runs (170 atoms): 117 to 1,176 s each on 16 vCPUs (AMD EPYC, Intel Xeon).", "HSE06 single point, 4 runs (170 atoms): 427 to 1,407 s each on 16 vCPUs (AMD EPYC, Intel Xeon)."]}